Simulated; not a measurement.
{"formula": "C2H2N8O3Pb", "space_group": "C2/c", "property": "infrared spectrum", "method": {"name": "r²SCAN+rVV10, from the harmonic vibrations at Γ and the Born charges, with the response to a field in r²SCAN", "program": "dft", "known_error": "In our tests of r²SCAN on 200 measured infrared and Raman lines of 41 crystals, half of the frequencies were within 1.6% and nine in ten within 7%, soft ones worst, but no intensity was compared with a measurement."}, "notes": ["By symmetry, the optical modes are 23Ag + 25Bg, seen in Raman spectra alone; and 22Au + 23Bu, seen in infrared spectra alone.", "Only a few kinds of bond are examined in naming a mode's motion, so it may also stretch others.", "The lines are at their harmonic, transverse frequencies. Stability away from Γ wasn't calculated. Intensities are areas, averaged over directions and for a mole of the formula as it's written. A relative one has the largest as 100, and is null where symmetry forbids the line. Brackets give the direction of the field that is absorbed. Only the main shares of the kinetic energy are given.", "Harmonic stretches of bonds to H lie several per cent above the real ones.", "The values leave out spin–orbit coupling.", "The remaining notes are on the crystal's structure and ground state.", "The gap in r²SCAN+rVV10 is typically 20 to 30% too narrow, by our tests."], "values": {"infrared_active_lines": 45, "strongest_line_cm-1": 3529, "its_intensity_km_per_mol": 1296, "total_intensity_km_per_mol": 5527, "highest_polar_longitudinal_frequency_cm-1": 3542, "lines": [{"frequency_cm-1": 51, "symmetry": "Ag", "relative_intensity": null, "raman_active": true, "kinetic_energy": "Pb 98%"}, {"frequency_cm-1": 53, "symmetry": "Bg", "relative_intensity": null, "raman_active": true, "kinetic_energy": "Pb 97%"}, {"frequency_cm-1": 55, "symmetry": "Bu (⊥ b)", "relative_intensity": 11, "raman_active": false, "kinetic_energy": "Pb 45%, N 35%"}, {"frequency_cm-1": 73, "symmetry": "Bg", "relative_intensity": null, "raman_active": true, "kinetic_energy": "Pb 98%"}, {"frequency_cm-1": 78, "symmetry": "Au (∥ b)", "relative_intensity": 7, "raman_active": false, "kinetic_energy": "N 48%, Pb 32%", "motion": "shifts C₂O₂N₈ groups"}, {"frequency_cm-1": 79, "symmetry": "Ag", "relative_intensity": null, "raman_active": true, "kinetic_energy": "N 89%", "motion": "turns C₂O₂N₈ groups"}, {"frequency_cm-1": 84, "symmetry": "Au (∥ b)", "relative_intensity": 2, "raman_active": false, "kinetic_energy": "N 63%", "motion": "shifts C₂O₂N₈ groups"}, {"frequency_cm-1": 85, "symmetry": "Bu (⊥ b)", "relative_intensity": 9, "raman_active": false, "kinetic_energy": "Pb 40%, O 28%, N 26%"}, {"frequency_cm-1": 96, "symmetry": "Bg", "relative_intensity": null, "raman_active": true, "kinetic_energy": "O 60%, N 36%"}, {"frequency_cm-1": 109, "symmetry": "Bu (⊥ b)", "relative_intensity": 2, "raman_active": false, "kinetic_energy": "O 50%, N 36%"}, {"frequency_cm-1": 117, "symmetry": "Bg", "relative_intensity": null, "raman_active": true, "kinetic_energy": "O 66%, N 29%", "motion": "turns C₂O₂N₈ groups"}, {"frequency_cm-1": 126, "symmetry": "Ag", "relative_intensity": null, "raman_active": true, "kinetic_energy": "N 69%, O 29%", "motion": "turns C₂O₂N₈ groups"}, {"frequency_cm-1": 127, "symmetry": "Au (∥ b)", "relative_intensity": 0, "raman_active": false, "kinetic_energy": "N 70%, O 18%", "motion": "shifts C₂O₂N₈ groups"}, {"frequency_cm-1": 133, "symmetry": "Bu (⊥ b)", "relative_intensity": 0, "raman_active": false, "kinetic_energy": "N 49%, C 28%, O 20%", "motion": "bends C₂O₂N₈ groups"}, {"frequency_cm-1": 145, "symmetry": "Bu (⊥ b)", "relative_intensity": 0, "raman_active": false, "kinetic_energy": "O 60%, N 31%", "motion": "bends C₂O₂N₈ groups"}, {"frequency_cm-1": 148, "symmetry": "Bg", "relative_intensity": null, "raman_active": true, "kinetic_energy": "N 50%, O 47%", "motion": "turns C₂O₂N₈ groups"}, {"frequency_cm-1": 160, "symmetry": "Bg", "relative_intensity": null, "raman_active": true, "kinetic_energy": "N 58%, O 38%", "motion": "turns C₂O₂N₈ groups"}, {"frequency_cm-1": 168, "symmetry": "Bu (⊥ b)", "relative_intensity": 1, "raman_active": false, "kinetic_energy": "O 48%, N 37%"}, {"frequency_cm-1": 180, "symmetry": "Bg", "relative_intensity": null, "raman_active": true, "kinetic_energy": "N 51%, O 45%"}, {"frequency_cm-1": 181, "symmetry": "Bu (⊥ b)", "relative_intensity": 0, "raman_active": false, "kinetic_energy": "N 74%, O 22%", "motion": "shifts C₂O₂N₈ groups"}, {"frequency_cm-1": 183, "symmetry": "Ag", "relative_intensity": null, "raman_active": true, "kinetic_energy": "N 50%, O 47%", "motion": "turns C₂O₂N₈ groups"}, {"frequency_cm-1": 187, "symmetry": "Au (∥ b)", "relative_intensity": 0, "raman_active": false, "kinetic_energy": "N 61%, O 21%, C 18%", "motion": "bends C₂O₂N₈ groups"}, {"frequency_cm-1": 204, "symmetry": "Bu (⊥ b)", "relative_intensity": 4, "raman_active": false, "kinetic_energy": "O 55%, N 35%", "motion": "bends C₂O₂N₈ groups"}, {"frequency_cm-1": 207, "symmetry": "Au (∥ b)", "relative_intensity": 0, "raman_active": false, "kinetic_energy": "N 53%, O 30%, C 16%", "motion": "bends C₂O₂N₈ groups"}, {"frequency_cm-1": 218, "symmetry": "Au (∥ b)", "relative_intensity": 0, "raman_active": false, "kinetic_energy": "N 47%, O 42%", "motion": "bends C₂O₂N₈ groups"}, {"frequency_cm-1": 288, "symmetry": "Bg", "relative_intensity": null, "raman_active": true, "kinetic_energy": "O 74%, N 20%", "motion": "bends C₂O₂N₈ groups"}, {"frequency_cm-1": 289, "symmetry": "Ag", "relative_intensity": null, "raman_active": true, "kinetic_energy": "O 75%, N 18%", "motion": "bends C₂O₂N₈ groups"}, {"frequency_cm-1": 309, "symmetry": "Bg", "relative_intensity": null, "raman_active": true, "kinetic_energy": "N 56%, O 36%", "motion": "bends C₂O₂N₈ groups"}, {"frequency_cm-1": 318, "symmetry": "Au (∥ b)", "relative_intensity": 5, "raman_active": false, "kinetic_energy": "O 70%", "motion": "shifts H₂O groups"}, {"frequency_cm-1": 327, "symmetry": "Ag", "relative_intensity": null, "raman_active": true, "kinetic_energy": "N 66%, O 29%", "motion": "bends C₂O₂N₈ groups"}, {"frequency_cm-1": 350, "symmetry": "Ag", "relative_intensity": null, "raman_active": true, "kinetic_energy": "O 80%", "motion": "shifts H₂O groups"}, {"frequency_cm-1": 367, "symmetry": "Bu (⊥ b)", "relative_intensity": 3, "raman_active": false, "kinetic_energy": "N 44%, O 38%", "motion": "bends C₂O₂N₈ groups"}, {"frequency_cm-1": 386, "symmetry": "Au (∥ b)", "relative_intensity": 4, "raman_active": false, "kinetic_energy": "N 45%, O 40%", "motion": "bends C₂O₂N₈ groups"}, {"frequency_cm-1": 420, "symmetry": "Bg", "relative_intensity": null, "raman_active": true, "kinetic_energy": "N 73%", "motion": "bends C₂O₂N₈ groups"}, {"frequency_cm-1": 420, "symmetry": "Ag", "relative_intensity": null, "raman_active": true, "kinetic_energy": "N 82%", "motion": "bends C₂O₂N₈ groups"}, {"frequency_cm-1": 444, "symmetry": "Bg", "relative_intensity": null, "raman_active": true, "kinetic_energy": "N 64%, C 23%", "motion": "bends C₂O₂N₈ groups"}, {"frequency_cm-1": 456, "symmetry": "Ag", "relative_intensity": null, "raman_active": true, "kinetic_energy": "N 56%, C 31%", "motion": "bends C₂O₂N₈ groups"}, {"frequency_cm-1": 515, "symmetry": "Bu (⊥ b)", "relative_intensity": 3, "raman_active": false, "kinetic_energy": "N 34%, O 28%, H 26%", "motion": "bends C₂O₂N₈ groups"}, {"frequency_cm-1": 527, "symmetry": "Au (∥ b)", "relative_intensity": 0, "raman_active": false, "kinetic_energy": "O 45%, N 37%", "motion": "bends C₂O₂N₈ groups"}, {"frequency_cm-1": 528, "symmetry": "Bu (⊥ b)", "relative_intensity": 20, "raman_active": false, "kinetic_energy": "H 72%, O 17%", "motion": "turns H₂O groups"}, {"frequency_cm-1": 560, "symmetry": "Ag", "relative_intensity": null, "raman_active": true, "kinetic_energy": "H 89%", "motion": "turns H₂O groups"}, {"frequency_cm-1": 574, "symmetry": "Au (∥ b)", "relative_intensity": 0, "raman_active": false, "kinetic_energy": "H 86%", "motion": "turns H₂O groups"}, {"frequency_cm-1": 579, "symmetry": "Bg", "relative_intensity": null, "raman_active": true, "kinetic_energy": "H 94%", "motion": "turns H₂O groups"}, {"frequency_cm-1": 622, "symmetry": "Bg", "relative_intensity": null, "raman_active": true, "kinetic_energy": "H 66%, N 21%", "motion": "turns H₂O groups"}, {"frequency_cm-1": 640, "symmetry": "Bu (⊥ b)", "relative_intensity": 48, "raman_active": false, "kinetic_energy": "H 86%", "motion": "turns H₂O groups"}, {"frequency_cm-1": 647, "symmetry": "Ag", "relative_intensity": null, "raman_active": true, "kinetic_energy": "N 63%, O 23%", "motion": "bends C₂O₂N₈ groups"}, {"frequency_cm-1": 650, "symmetry": "Bg", "relative_intensity": null, "raman_active": true, "kinetic_energy": "N 47%, H 26%, O 19%", "motion": "bends C₂O₂N₈ groups"}, {"frequency_cm-1": 684, "symmetry": "Au (∥ b)", "relative_intensity": 0, "raman_active": false, "kinetic_energy": "N 82%", "motion": "bends C₂O₂N₈ groups"}, {"frequency_cm-1": 691, "symmetry": "Bu (⊥ b)", "relative_intensity": 1, "raman_active": false, "kinetic_energy": "N 74%, C 19%", "motion": "bends C₂O₂N₈ groups"}, {"frequency_cm-1": 706, "symmetry": "Ag", "relative_intensity": null, "raman_active": true, "kinetic_energy": "N 86%", "motion": "bends C₂O₂N₈ groups"}, {"frequency_cm-1": 714, "symmetry": "Bg", "relative_intensity": null, "raman_active": true, "kinetic_energy": "N 87%", "motion": "bends C₂O₂N₈ groups"}, {"frequency_cm-1": 724, "symmetry": "Au (∥ b)", "relative_intensity": 0, "raman_active": false, "kinetic_energy": "N 79%, C 21%", "motion": "bends C₂O₂N₈ groups"}, {"frequency_cm-1": 725, "symmetry": "Bu (⊥ b)", "relative_intensity": 0, "raman_active": false, "kinetic_energy": "N 82%, C 17%", "motion": "bends C₂O₂N₈ groups"}, {"frequency_cm-1": 746, "symmetry": "Ag", "relative_intensity": null, "raman_active": true, "kinetic_energy": "N 53%, C 46%", "motion": "bends C₂O₂N₈ groups"}, {"frequency_cm-1": 748, "symmetry": "Bg", "relative_intensity": null, "raman_active": true, "kinetic_energy": "N 51%, C 48%", "motion": "bends C₂O₂N₈ groups"}, {"frequency_cm-1": 752, "symmetry": "Au (∥ b)", "relative_intensity": 0, "raman_active": false, "kinetic_energy": "O 62%, N 32%", "motion": "bends C₂O₂N₈ groups"}, {"frequency_cm-1": 758, "symmetry": "Bu (⊥ b)", "relative_intensity": 7, "raman_active": false, "kinetic_energy": "O 60%, N 33%", "motion": "bends C₂O₂N₈ groups"}, {"frequency_cm-1": 801, "symmetry": "Bg", "relative_intensity": null, "raman_active": true, "kinetic_energy": "O 51%, N 43%"}, {"frequency_cm-1": 807, "symmetry": "Ag", "relative_intensity": null, "raman_active": true, "kinetic_energy": "O 51%, N 43%"}, {"frequency_cm-1": 1017, "symmetry": "Bu (⊥ b)", "relative_intensity": 5, "raman_active": false, "kinetic_energy": "N 84%, C 15%", "motion": "bends C₂O₂N₈ groups"}, {"frequency_cm-1": 1022, "symmetry": "Bg", "relative_intensity": null, "raman_active": true, "kinetic_energy": "N 91%", "motion": "bends C₂O₂N₈ groups"}, {"frequency_cm-1": 1023, "symmetry": "Au (∥ b)", "relative_intensity": 0, "raman_active": false, "kinetic_energy": "N 84%, C 15%", "motion": "bends C₂O₂N₈ groups"}, {"frequency_cm-1": 1025, "symmetry": "Ag", "relative_intensity": null, "raman_active": true, "kinetic_energy": "N 91%", "motion": "bends C₂O₂N₈ groups"}, {"frequency_cm-1": 1072, "symmetry": "Bu (⊥ b)", "relative_intensity": 2, "raman_active": false, "kinetic_energy": "N 80%, C 19%"}, {"frequency_cm-1": 1074, "symmetry": "Au (∥ b)", "relative_intensity": 0, "raman_active": false, "kinetic_energy": "N 82%, C 17%"}, {"frequency_cm-1": 1134, "symmetry": "Bg", "relative_intensity": null, "raman_active": true, "kinetic_energy": "N 99%", "motion": "stretches N–N antisymmetrically"}, {"frequency_cm-1": 1135, "symmetry": "Ag", "relative_intensity": null, "raman_active": true, "kinetic_energy": "N 99%", "motion": "stretches N–N antisymmetrically"}, {"frequency_cm-1": 1158, "symmetry": "Bu (⊥ b)", "relative_intensity": 2, "raman_active": false, "kinetic_energy": "N 98%", "motion": "stretches N–N"}, {"frequency_cm-1": 1159, "symmetry": "Au (∥ b)", "relative_intensity": 0, "raman_active": false, "kinetic_energy": "N 99%", "motion": "stretches N–N"}, {"frequency_cm-1": 1169, "symmetry": "Bg", "relative_intensity": null, "raman_active": true, "kinetic_energy": "N 100%", "motion": "stretches N–N"}, {"frequency_cm-1": 1170, "symmetry": "Ag", "relative_intensity": null, "raman_active": true, "kinetic_energy": "N 100%", "motion": "stretches N–N"}, {"frequency_cm-1": 1178, "symmetry": "Bu (⊥ b)", "relative_intensity": 10, "raman_active": false, "kinetic_energy": "N 71%, C 26%", "motion": "stretches N–N antisymmetrically"}, {"frequency_cm-1": 1180, "symmetry": "Au (∥ b)", "relative_intensity": 0, "raman_active": false, "kinetic_energy": "N 68%, C 29%"}, {"frequency_cm-1": 1258, "symmetry": "Bu (⊥ b)", "relative_intensity": 26, "raman_active": false, "kinetic_energy": "N 83%", "motion": "stretches N–N symmetrically"}, {"frequency_cm-1": 1261, "symmetry": "Au (∥ b)", "relative_intensity": 2, "raman_active": false, "kinetic_energy": "N 82%", "motion": "stretches N–N symmetrically"}, {"frequency_cm-1": 1263, "symmetry": "Bg", "relative_intensity": null, "raman_active": true, "kinetic_energy": "N 94%", "motion": "stretches N–N"}, {"frequency_cm-1": 1264, "symmetry": "Ag", "relative_intensity": null, "raman_active": true, "kinetic_energy": "N 96%", "motion": "stretches N–N"}, {"frequency_cm-1": 1312, "symmetry": "Bg", "relative_intensity": null, "raman_active": true, "kinetic_energy": "N 62%, C 28%"}, {"frequency_cm-1": 1314, "symmetry": "Ag", "relative_intensity": null, "raman_active": true, "kinetic_energy": "N 59%, C 31%"}, {"frequency_cm-1": 1384, "symmetry": "Bu (⊥ b)", "relative_intensity": 10, "raman_active": false, "kinetic_energy": "N 52%, C 44%", "motion": "stretches C–N"}, {"frequency_cm-1": 1386, "symmetry": "Au (∥ b)", "relative_intensity": 0, "raman_active": false, "kinetic_energy": "N 52%, C 45%", "motion": "stretches C–N"}, {"frequency_cm-1": 1435, "symmetry": "Au (∥ b)", "relative_intensity": 3, "raman_active": false, "kinetic_energy": "N 72%, C 21%"}, {"frequency_cm-1": 1436, "symmetry": "Bu (⊥ b)", "relative_intensity": 49, "raman_active": false, "kinetic_energy": "N 72%, C 22%"}, {"frequency_cm-1": 1477, "symmetry": "Bg", "relative_intensity": null, "raman_active": true, "kinetic_energy": "N 54%, C 40%"}, {"frequency_cm-1": 1484, "symmetry": "Ag", "relative_intensity": null, "raman_active": true, "kinetic_energy": "N 56%, C 38%"}, {"frequency_cm-1": 1632, "symmetry": "Ag", "relative_intensity": null, "raman_active": true, "kinetic_energy": "C 90%", "motion": "stretches C–N symmetrically"}, {"frequency_cm-1": 1634, "symmetry": "Bg", "relative_intensity": null, "raman_active": true, "kinetic_energy": "C 90%", "motion": "stretches C–N symmetrically"}, {"frequency_cm-1": 1647, "symmetry": "Au (∥ b)", "relative_intensity": 10, "raman_active": false, "kinetic_energy": "H 92%", "motion": "bends H₂O groups"}, {"frequency_cm-1": 1668, "symmetry": "Ag", "relative_intensity": null, "raman_active": true, "kinetic_energy": "H 92%", "motion": "bends H₂O groups"}, {"frequency_cm-1": 3494, "symmetry": "Ag", "relative_intensity": null, "raman_active": true, "kinetic_energy": "H 96%", "motion": "stretches O–H symmetrically"}, {"frequency_cm-1": 3502, "symmetry": "Au (∥ b)", "relative_intensity": 77, "raman_active": false, "kinetic_energy": "H 96%", "motion": "stretches O–H symmetrically"}, {"frequency_cm-1": 3529, "symmetry": "Bu (⊥ b)", "relative_intensity": 100, "raman_active": false, "kinetic_energy": "H 92%", "motion": "stretches O–H antisymmetrically"}, {"frequency_cm-1": 3532, "symmetry": "Bg", "relative_intensity": null, "raman_active": true, "kinetic_energy": "H 92%", "motion": "stretches O–H antisymmetrically"}]}, "structure": {"cell": {"a": 14.314, "b": 6.464, "c": 8.454, "beta": 121.34}, "sites": [["Pb", "4e", 0, 0.1003, 0.25], ["C", "8f", 0.2421, 0.2382, 0.91], ["O", "4e", 0, 0.481, 0.25], ["O", "8f", 0.0744, 0.2109, 0.0239], ["N", "8f", 0.1483, 0.1992, 0.753], ["N", "8f", 0.1708, 0.2026, 0.6185], ["N", "8f", 0.1789, 0.2428, 0.1317], ["N", "8f", 0.2252, 0.2623, 0.3148], ["H", "8f", 0.0179, 0.4258, 0.853]], "relaxed_in": "r²SCAN+rVV10", "starting_structure": "a measured one from the Crystallography Open Database"}, "ground_state": {"method": "r²SCAN+rVV10", "program": "dft", "energy_above_hull_meV_per_atom": 492, "magnetic_order": "none"}, "notes_on_the_results": {"notes": ["The Born charges, as means over directions and each element's atoms, are 3.71 for Pb, 0.28 for C, −1.42 for O, −0.15 for N and 0.59 for H. A line's dipole needn't follow from the mean Born charges, since their principal values run from 0.04 to 0.57 for C, from −2.55 to −0.81 for O, from −0.99 to 2.08 for N and from 0.24 to 1.10 for H."]}, "run_times": {"this_property": ["r²SCAN+rVV10 finite-difference Γ-point phonons with their ground state (32 atoms, 36 k-points): 9.4 min on 16 vCPUs (Intel Xeon).", "r²SCAN DFPT permittivity and Born charges with their ground state (32 atoms, 36 k-points, further k-points of its own for the field's response): 13 s on 16 vCPUs (AMD EPYC).", "Together these used 2.6 vCPU-hours."]}}